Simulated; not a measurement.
{"formula": "SrBeF4", "space_group": "P2_1/c", "property": "phonon spectrum", "method": {"name": "harmonic phonons by finite displacements in r²SCAN", "program": "The DFT code for the forces and phonopy 4.13 for the interpolation, with our own scripts for the force constants and sums", "known_error": "In our tests of r²SCAN on insulators without moments, the highest optical frequency at Γ, without any longitudinal shift, was typically 1.3% from the measured one (91 crystals) and the entropy at 298 K 1.2% (62), with nine in ten within about 6 and 4%, but one soft polar mode was 30% too low."}, "notes": ["The force constants are from frozen waves at 8 distinct wavevectors, on a superlattice that is at least 10 Å across.", "The LO–TO splitting is from Born charges and ε∞ found by perturbation theory with r²SCAN.", "The optical frequencies at Γ are without the shift of the longitudinal modes.", "The sums over the modes are given whether or not the crystal survives to each temperature, and leave out anharmonicity and thermal expansion.", "An instability between the calculated wavevectors could be missed, as could a weak one to a uniform strain.", "The Debye temperature is that of a Debye spectrum with the same mean frequency, and can lie far from the usual one, which rests on the sound waves.", "The dispersion's lines are in the reciprocal axes of the conventional cell, and run from Γ up to the wave that doubles the primitive cell. A point with * is interpolated, which is least sure for the lowest branches, and can make a real mode imaginary. At ζ = 0 the longitudinal modes have their shift for that direction.", "Wavevectors q are in the reciprocal axes of the conventional cell.", "The remaining notes are on the crystal's structure and ground state.", "The gap of a halide in r²SCAN is typically 25 to 35% too narrow, by our tests."], "values": {"has_imaginary_modes": false, "highest_frequency_cm-1": 957, "optical_frequencies_at_gamma_cm-1": [56, 65, 76, 78, 88, 95, 99, 107, 110, 121, 124, 126, 130, 132, 145, 145, 145, 147, 150, 153, 155, 173, 184, 187, 189, 189, 192, 206, 210, 210, 211, 215, 228, 261, 261, 262, 279, 304, 307, 320, 342, 357, 358, 370, 384, 387, 387, 390, 394, 431, 434, 435, 455, 572, 580, 583, 585, 778, 788, 793, 801, 804, 807, 816, 861, 862, 877, 886, 941], "highest_longitudinal_frequency_at_gamma_cm-1": 957, "frequencies_at_zone_boundary_cm-1": {"q = (0, 0, 1/2)": [34, 34, 64, 64, 78, 78, 96, 96, 103, 103, 106, 106, 121, 121, 130, 130, 140, 140, 142, 142, 149, 149, 163, 163, 171, 171, 183, 183, 198, 198, 206, 206, 222, 222, 235, 235, 250, 250, 277, 277, 301, 301, 338, 338, 364, 364, 367, 367, 390, 390, 394, 394, 434, 434, 446, 446, 578, 578, 583, 583, 785, 785, 794, 794, 812, 812, 867, 867, 882, 882, 912, 912], "q = (0, 1/2, 0)": [48, 48, 60, 60, 73, 73, 90, 90, 103, 103, 105, 105, 118, 118, 125, 125, 131, 131, 139, 139, 144, 144, 155, 155, 171, 171, 186, 186, 203, 203, 209, 209, 213, 213, 248, 248, 263, 263, 276, 276, 303, 303, 336, 336, 359, 359, 372, 372, 391, 391, 392, 392, 436, 436, 446, 446, 574, 574, 586, 586, 788, 788, 797, 797, 806, 806, 839, 839, 873, 873, 951, 951], "q = (1/2, 1/2, 1/2)": [55, 55, 72, 72, 83, 83, 94, 94, 106, 106, 118, 118, 125, 125, 128, 128, 153, 153, 155, 155, 163, 163, 165, 165, 187, 187, 191, 191, 198, 198, 205, 205, 215, 215, 217, 217, 248, 248, 271, 271, 316, 316, 327, 327, 365, 365, 370, 370, 385, 385, 391, 391, 434, 434, 440, 440, 576, 576, 576, 576, 801, 801, 807, 807, 826, 826, 826, 826, 896, 896, 906, 906], "q = (0, 1/2, 1/2)": [59, 59, 63, 63, 84, 84, 85, 85, 97, 97, 108, 108, 117, 117, 124, 124, 134, 134, 140, 140, 160, 160, 161, 161, 173, 173, 186, 186, 204, 204, 213, 213, 218, 218, 230, 230, 253, 253, 265, 265, 301, 301, 336, 336, 361, 361, 376, 376, 384, 384, 396, 396, 435, 435, 452, 452, 578, 578, 583, 583, 787, 787, 793, 793, 832, 832, 833, 833, 873, 873, 933, 933], "q = (1/2, 0, 1/2)": [64, 64, 77, 77, 84, 84, 95, 95, 110, 110, 116, 116, 118, 118, 136, 136, 141, 141, 148, 148, 160, 160, 169, 169, 189, 189, 191, 191, 201, 201, 205, 205, 210, 210, 224, 224, 249, 249, 275, 275, 303, 303, 338, 338, 361, 361, 371, 371, 382, 382, 395, 395, 434, 434, 441, 441, 575, 575, 576, 576, 792, 792, 808, 808, 822, 822, 851, 851, 871, 871, 918, 918], "q = (1/2, 0, 0)": [67, 76, 77, 80, 80, 88, 95, 99, 104, 113, 114, 115, 117, 121, 130, 133, 137, 151, 153, 154, 157, 162, 171, 172, 183, 190, 193, 196, 199, 201, 205, 206, 210, 213, 217, 237, 249, 254, 263, 268, 299, 308, 328, 333, 352, 367, 374, 380, 384, 386, 387, 391, 434, 439, 441, 443, 572, 574, 579, 580, 783, 788, 792, 792, 817, 825, 861, 867, 870, 880, 914, 923], "q = (1/2, 1/2, 0)": [74, 74, 82, 82, 92, 92, 97, 97, 105, 105, 110, 110, 125, 125, 137, 137, 142, 142, 148, 148, 165, 165, 170, 170, 180, 180, 193, 193, 198, 198, 205, 205, 213, 213, 223, 223, 255, 255, 260, 260, 318, 318, 319, 319, 365, 365, 372, 372, 385, 385, 390, 390, 437, 437, 441, 441, 572, 572, 580, 580, 788, 788, 793, 793, 826, 826, 859, 859, 882, 882, 911, 911]}, "dispersion_cm-1": {"(ζ, 0, 0)": {"ζ = 0": [0, 0, 0, 56, 65, 76, 78, 88, 95, 99, 107, 110, 121, 125, 126, 130, 132, 145, 145, 147, 149, 150, 153, 171, 184, 187, 189, 189, 192, 206, 210, 210, 211, 215, 227, 250, 261, 261, 262, 279, 304, 307, 322, 342, 358, 360, 370, 384, 387, 387, 390, 394, 432, 434, 435, 455, 573, 580, 583, 585, 778, 793, 799, 801, 807, 816, 861, 862, 877, 883, 886, 952], "ζ = 1/4*": [54, 56, 69, 75, 79, 82, 84, 97, 98, 105, 113, 114, 117, 126, 126, 135, 139, 141, 144, 146, 154, 155, 160, 167, 180, 181, 190, 190, 194, 200, 209, 211, 215, 218, 224, 238, 249, 252, 269, 277, 302, 313, 324, 340, 363, 367, 368, 372, 383, 383, 390, 399, 434, 436, 439, 448, 575, 577, 580, 581, 789, 789, 793, 798, 813, 821, 859, 862, 876, 882, 898, 935], "ζ = 1/2": [67, 76, 77, 80, 80, 88, 95, 99, 104, 113, 114, 115, 117, 121, 130, 133, 137, 151, 153, 154, 157, 162, 171, 172, 183, 190, 193, 196, 199, 201, 205, 206, 210, 213, 217, 237, 249, 254, 263, 268, 299, 308, 328, 333, 352, 367, 374, 380, 384, 386, 387, 391, 434, 439, 441, 443, 572, 574, 579, 580, 783, 788, 792, 792, 817, 825, 861, 867, 870, 880, 914, 923]}, "(0, ζ, 0)": {"ζ = 0": [0, 0, 0, 56, 65, 76, 78, 88, 95, 104, 107, 111, 124, 124, 126, 130, 132, 145, 145, 145, 150, 151, 155, 164, 173, 184, 187, 189, 191, 192, 206, 210, 210, 215, 228, 261, 261, 262, 272, 285, 304, 307, 320, 342, 357, 361, 370, 384, 387, 388, 390, 394, 431, 434, 441, 455, 573, 580, 583, 585, 787, 788, 793, 801, 804, 813, 816, 861, 862, 886, 941, 957], "ζ = 1/4*": [25, 33, 52, 62, 63, 75, 80, 87, 92, 103, 106, 111, 120, 122, 128, 130, 135, 139, 140, 143, 146, 149, 153, 165, 166, 177, 184, 191, 194, 201, 205, 209, 212, 218, 233, 260, 260, 267, 268, 283, 304, 304, 326, 341, 359, 359, 369, 380, 388, 389, 393, 393, 432, 437, 440, 452, 573, 577, 584, 586, 787, 788, 794, 799, 804, 809, 824, 855, 864, 882, 945, 955], "ζ = 1/2": [48, 48, 60, 60, 73, 73, 90, 90, 103, 103, 105, 105, 118, 118, 125, 125, 131, 131, 139, 139, 144, 144, 155, 155, 171, 171, 186, 186, 203, 203, 209, 209, 213, 213, 248, 248, 263, 263, 276, 276, 303, 303, 336, 336, 359, 359, 372, 372, 391, 391, 392, 392, 436, 436, 446, 446, 574, 574, 586, 586, 788, 788, 797, 797, 806, 806, 839, 839, 873, 873, 951, 951]}, "(0, 0, ζ)": {"ζ = 0": [0, 0, 0, 56, 65, 76, 78, 89, 95, 99, 107, 110, 121, 126, 126, 130, 132, 145, 145, 147, 148, 150, 153, 160, 184, 187, 189, 189, 192, 203, 206, 210, 211, 214, 215, 255, 261, 262, 278, 279, 304, 307, 324, 342, 358, 358, 374, 384, 387, 387, 390, 394, 431, 434, 435, 455, 573, 580, 583, 585, 778, 788, 793, 801, 807, 816, 861, 862, 877, 886, 896, 942], "ζ = 1/4*": [25, 28, 54, 59, 70, 79, 84, 92, 97, 99, 103, 115, 119, 121, 125, 131, 135, 140, 144, 145, 150, 155, 157, 159, 176, 178, 190, 190, 193, 199, 207, 208, 211, 218, 226, 249, 256, 256, 278, 279, 300, 305, 329, 344, 358, 361, 371, 375, 388, 390, 392, 396, 432, 435, 438, 452, 574, 581, 581, 585, 781, 788, 793, 797, 809, 815, 862, 869, 873, 892, 894, 933], "ζ = 1/2": [34, 34, 64, 64, 78, 78, 96, 96, 103, 103, 106, 106, 121, 121, 130, 130, 140, 140, 142, 142, 149, 149, 163, 163, 171, 171, 183, 183, 198, 198, 206, 206, 222, 222, 235, 235, 250, 250, 277, 277, 301, 301, 338, 338, 364, 364, 367, 367, 390, 390, 394, 394, 434, 434, 446, 446, 578, 578, 583, 583, 785, 785, 794, 794, 812, 812, 867, 867, 882, 882, 912, 912]}}, "density_of_states": {"bin_width_cm-1": 50, "percent_of_modes": [1, 11, 15, 14, 10, 5, 5, 11, 5, 0, 0, 6, 0, 0, 0, 4, 5, 4, 3, 0]}, "mean_frequency_cm-1": 343, "mean_frequency_by_element_cm-1": {"Sr": 131, "Be": 733, "F": 299}, "debye_temperature_of_the_mean_frequency_K": 659, "widest_gap_cm-1": 192, "branch_groups": [{"branches": 40, "range_cm-1": [0, 285], "kinetic_energy_percent": {"F": 67, "Sr": 30}}, {"branches": 4, "range_cm-1": [299, 345], "kinetic_energy_percent": {"F": 98}}, {"branches": 8, "range_cm-1": [352, 400], "kinetic_energy_percent": {"F": 92}}, {"branches": 4, "range_cm-1": [431, 455], "kinetic_energy_percent": {"F": 93}}, {"branches": 4, "range_cm-1": [572, 586], "kinetic_energy_percent": {"F": 99}}, {"branches": 12, "range_cm-1": [778, 957], "kinetic_energy_percent": {"Be": 81, "F": 19}}], "zero_point_energy_meV_per_atom": 63.8, "vibrational_free_energy_meV_per_atom": {"50 K": 64, "100 K": 61, "200 K": 49, "298 K": 29, "600 K": -68, "1000 K": -253}, "vibrational_entropy_J_per_K_mol_atoms": {"50 K": 2.0, "100 K": 6.8, "200 K": 16.0, "298 K": 23.1, "600 K": 38.0, "1000 K": 50.1}, "isochoric_heat_capacity_J_per_K_mol_atoms": {"50 K": 4.3, "100 K": 10.0, "200 K": 16.2, "298 K": 19.3, "600 K": 23.0, "1000 K": 24.2}, "isochoric_specific_heat_at_298_K_J_per_g_K": 0.672, "mean_on_site_force_constant_N_per_m": {"Sr": 111, "Be": 316, "F": 138}, "rms_displacement_along_one_axis_at_298_K_Å": {"Sr": 0.097, "Be": 0.098, "F": 0.124}, "rms_displacement_along_one_axis_at_0_K_Å": {"Sr": 0.043, "Be": 0.061, "F": 0.067}, "rms_displacement_by_axis_at_298_K_Å": {"Sr": {"a": 0.107, "b": 0.089, "c": 0.093}, "Be": {"a": 0.097, "b": 0.099, "c": 0.098}, "F": {"a": 0.123, "b": 0.122, "c": 0.122}}}, "structure": {"cell": {"a": 5.315, "b": 8.209, "c": 8.572, "beta": 127.76}, "sites": [["Sr", "4e", 0.0357, 0.1907, 0.3334], ["Be", "4e", 0.4318, 0.5475, 0.6835], ["F", "4e", 0.2064, 0.0889, 0.6794], ["F", "4e", 0.2395, 0.6811, 0.528], ["F", "4e", 0.3036, 0.5464, 0.8047], ["F", "4e", 0.4105, 0.1221, 0.1009]], "relaxed_in": "r²SCAN", "starting_structure": "a calculated one from the Materials Project"}, "ground_state": {"method": "r²SCAN", "program": "dft", "energy_above_hull_meV_per_atom": 7, "magnetic_order": "none"}, "notes_on_the_results": {"notes": ["The zone's boundary is listed only where a wave doubles the cell. The softest mode there has 53% of its kinetic energy on F and 43% on Sr. F moves furthest.", "The remaining notes are on the crystal's structure and ground state.", "The crystal lies 7 meV per atom above another structure of this formula, one built by analogy with a form of SrBeH₄, in space group P2_1/c too but with its atoms arranged differently."]}, "run_times": {"this_property": ["r²SCAN single point (24 atoms, 48 k-points): 16 s on 4 vCPUs (AMD EPYC).", "r²SCAN single point, 164 runs: from 7 s (24 atoms, 48 k-points) to 22 s (48 atoms, 24 k-points) on 16 vCPUs (AMD EPYC), summing to 40 min.", "r²SCAN DFPT permittivity and Born charges with their ground state (24 atoms, 36 k-points, further k-points of its own for the field's response): 16 s on 16 vCPUs (AMD EPYC).", "phonopy, phonon spectrum and thermal properties from given force constants (24 atoms): 15 s on 4 vCPUs (Intel Xeon).", "phonopy, phonon density of states from given force constants (24 atoms): 5 s on 4 vCPUs (Intel Xeon).", "phonopy, phonon dispersion from given force constants (24 atoms): 2 s on 4 vCPUs (Intel Xeon).", "Together these used 11 vCPU-hours."]}}